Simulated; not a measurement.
{"formula": "Zn2InVO6", "space_group": "C2/c", "property": "electric field gradients and quadrupole couplings", "method": {"name": "r²SCAN", "program": "dft", "known_error": "In our tests on 74 crystals, 83 quadrupole couplings of various elements lay typically 10% from the measured ones, and within 25% four times in five, though small ones can be far off."}, "notes": ["The gradients are for atoms at rest. Vzz is the tensor's principal value of largest size. A coupling is the size of eQVzz/h, for the isotope's tabulated quadrupole moment Q (Stone, IAEA, INDC(NDS)-0833, 2021). A site's number counts its element's sites in the structure's order.", "Spin–orbit coupling is left out, which can move the gradients at and beside In. In our tests it moved some heavy elements' by next to nothing, and Bi's in Bi₂Se₃ by over half.", "The remaining notes are on the crystal's structure and ground state.", "In our tests on thirteen oxides of pentavalent V, the gap in r²SCAN was from 13% narrower than the measured one to 30% wider, and more often wider."], "caution": "Some of these results are doubtful; see the notes after them.", "structure": {"cell": {"a": 11.574, "b": 6.658, "c": 6.624, "beta": 105.14}, "sites": [["Zn", "8f", 0.2341, 0.093, 0.1414], ["In", "4e", 0, 0.8535, 0.25], ["V", "4e", 0, 0.3385, 0.25], ["O", "8f", 0.0493, 0.171, 0.0881], ["O", "8f", 0.1098, 0.4839, 0.3877], ["O", "8f", 0.1869, 0.1308, 0.8067]], "relaxed_in": "r²SCAN", "starting_structure": "a calculated one from the Alexandria database"}, "values": {"sites": {"Zn": {"Vzz_1e21_V_per_m2": -5.4, "asymmetry": 0.95, "isotope": "67Zn", "quadrupole_coupling_size_MHz": 15.9, "highest_NQR_line_MHz": 4.25}, "In": {"Vzz_1e21_V_per_m2": 26.2, "asymmetry": 0.7, "Vzz_axis": "along b", "isotope": "115In", "quadrupole_coupling_size_MHz": 489, "highest_NQR_line_MHz": 78.1}, "V": {"Vzz_1e21_V_per_m2": 3.8, "asymmetry": 0.0, "isotope": "51V", "quadrupole_coupling_size_MHz": 4.78, "highest_NQR_line_MHz": 1.02}, "O1": {"Vzz_1e21_V_per_m2": 2.31, "asymmetry": 0.95, "isotope": "17O", "quadrupole_coupling_size_MHz": 1.43, "highest_NQR_line_MHz": 0.382}, "O2": {"Vzz_1e21_V_per_m2": 2.55, "asymmetry": 0.76, "isotope": "17O", "quadrupole_coupling_size_MHz": 1.58, "highest_NQR_line_MHz": 0.434}, "O3": {"Vzz_1e21_V_per_m2": 3.06, "asymmetry": 1.0, "isotope": "17O", "quadrupole_coupling_size_MHz": 1.89, "highest_NQR_line_MHz": 0.501}}}, "ground_state": {"method": "r²SCAN", "program": "dft", "energy_above_hull_meV_per_atom": 80, "magnetic_order": "none"}, "notes_on_the_results": {"notes": ["By Löwdin's projections, In's p orbital along the axis of Vzz holds 0.35 electrons, and the two across it 0.42 each on average. These counts move charge from anions to cations, so they compare only between sites with like neighbours, and to about 0.03 electron. In our tests an imbalance of under 0.2 electron followed the gradient poorly.", "Where the asymmetry is near 1, Vzz's sign and axis say little."]}, "run_times": {"this_property": ["r²SCAN single point with electric field gradients (20 atoms, 180 k-points): 10 s on 16 vCPUs (AMD EPYC).", "r²SCAN single point (20 atoms, 180 k-points): 14 s on 16 vCPUs (AMD EPYC).", "Together these used 6.4 vCPU-minutes."]}}